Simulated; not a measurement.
{"formula": "KCuHfF7", "space_group": "Cmcm", "property": "magnetic ordering temperature, exchange couplings and magnons", "method": {"name": "r²SCAN+U (U = 3 eV on Cu) fit to collinear orders' energies, with a classical Monte Carlo", "program": "The DFT code and UppASD 6.0.2", "known_error": "Our tests had too few crystals with such spins to give its error."}, "notes": ["The couplings are from the energies of collinear orders, with the relaxed crystal held. 12 runs were made, in cells of up to 80 atoms. The k-meshes have 12 to 27 points.", "The Curie–Weiss temperature is much rougher than an ordering temperature, and can have the wrong sign where couplings compete.", "With the same couplings, quantum spins S would have mean-field and Curie–Weiss temperatures (S + 1)/S times as large as these classical ones.", "With a U the couplings and magnons may still be too strong. Classical spins order too low, which can hide that in the temperature.", "The values leave out spin–orbit coupling.", "The remaining notes are on the crystal's structure and ground state.", "In our tests on five chlorides and bromides, the gap in r²SCAN with a U was up to 1.5 eV too narrow. We have tested no fluoride, whose gap may be several eV too narrow.", "r²SCAN+U can choose the wrong magnetic order, or give one to a crystal that really has none."], "caution": "Some of these results are doubtful; see the notes after them.", "values": {"neel_temperature_K": null}, "structure": {"cell": {"a": 8.252, "b": 12.728, "c": 10.053}, "sites": [["K", "8g", 0.2371, 0.0985, 0.25], ["Cu", "8f", 0, 0.1351, 0.5705], ["Hf", "8f", 0, 0.3663, 0.0693], ["F", "4a", 0, 0, 0], ["F", "4c", 0, 0.921, 0.25], ["F", "8f", 0, 0.2074, 0.1125], ["F", "8f", 0, 0.2787, 0.6139], ["F", "8f", 0, 0.4744, 0.6127], ["F", "8g", 0.1407, 0.3662, 0.25], ["F", "16h", 0.233, 0.373, 0.0139]], "relaxed_in": "r²SCAN+U (U = 3 eV on Cu)", "starting_structure": "a measured one from the Crystallography Open Database"}, "ground_state": {"method": "r²SCAN+U", "program": "dft", "energy_above_hull_meV_per_atom": 1, "magnetic_order": "antiferromagnetic"}, "notes_on_the_results": {"notes": ["Without a U, this fit gave KCuF₃ five times its measured temperature, so with spins on Cu none of the figures below is given as a value.", "They are fitted to E = −Σ J e·e over pairs of unit vectors, so a positive J favours parallel spins. There are 6 couplings, out to 7.1 Å, which take in those of longer bonds. Of the couplings, 2 are too small to tell from none, and taken as none. The fit misses the energies by 0.01 meV per spin, where those energies span 28 meV per spin. The spins are Cu 1.0 μB, by the orders' net moments.", "The chief couplings in meV, each with the first atom's number of such neighbours and how their spins lie: Cu–Cu −5.6 (1 at 3.61 Å, opposed), −22.6 (1 at 3.72 Å, opposed), −0.21 (2 at 6.09 Å, parallel), −0.05 (1 at 6.44 Å, opposed).", "All of one atom's couplings add up to: Cu +27.9 meV. In such a sum each counts as positive where it favours this order. In the model, parallel spins lie 28 meV per spin above this order, with the structure held.", "In the model this order is stable against every small turn, so no spiral, canting or other order lies lower.", "In a classical Monte Carlo (UppASD) it orders at 2.7 K, against 108 K in mean field. Its couplings of over a twentieth of the strongest join the spins only into chains. The Monte Carlo's figure then rests on what little holds the order together, and on the shape of the sample that was simulated, so it isn't given as a value. Whether and where the real crystal orders would also depend on quantum fluctuations and on the anisotropy, which is left out. The Curie–Weiss temperature is −111 K for these classical spins.", "Magnons, by UppASD's linear spin-wave theory without anisotropy: their band is 43 meV wide, and long waves travel at 17 km/s in the fastest direction. The long waves' speed in the slowest direction couldn't be settled."]}, "run_times": {"this_property": ["r²SCAN+U single point, 12 runs (spin-polarised): from 21 s (40 atoms, 3×3×3 k-mesh) to 65 s (80 atoms, 12 k-points) on 16 vCPUs (AMD EPYC), summing to 7.8 min.", "UppASD, classical Heisenberg Monte Carlo temperature scan with the model's ground state and spin waves (4 spins and 10 couplings per cell, supercells of some thousands of spins): 24 s on 16 vCPUs (AMD EPYC).", "Together these used 2.2 vCPU-hours."]}}